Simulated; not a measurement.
{"formula": "Sr2CdBr6", "space_group": "P-3", "property": "band gap", "method": {"name": "HSE06, without phonons or spin–orbit coupling, but for the values that name the coupling", "program": "dft", "known_error": "In our tests on 31 oxides and halides of Zn, Cd, Ga, In, Ge, Sn or Sb, HSE06's gap was nearly always narrower than the measured one, by 0.55 eV on average."}, "notes": ["The change that spin–orbit coupling makes to the gap is from HSE06 made self-consistent with it."], "caution": "The crystal's structure or ground state is in some doubt; see the notes after the results.", "structure": {"cell": {"a": 7.63, "c": 5.111}, "sites": [["Sr", "2d", "1/3", "2/3", 0.24], ["Cd", "1a", 0, 0, 0], ["Br", "6g", 0.0877, 0.3656, 0.7513]], "relaxed_in": "r²SCAN+rVV10", "starting_structure": "a calculated one, made by putting other elements into a structure from the Materials Project or the Crystallography Open Database and relaxing it with the learned potential PET-OMat"}, "values": {"band_gap_eV": 3.9, "gap_type": "direct", "valence_top_at": "Γ", "conduction_bottom_at": "Γ", "least_direct_gap_eV": 3.9, "band_gap_with_spin_orbit_eV": 3.77, "least_direct_gap_with_spin_orbit_eV": 3.77}, "ground_state": {"method": "r²SCAN+rVV10", "program": "dft", "energy_above_hull_meV_per_atom": 38, "band_gap_eV": 3.27, "magnetic_order": "none"}, "notes_on_the_results": {"notes": ["The remaining notes are on the crystal's structure and ground state.", "The crystal's relaxation moved far from the starting structure.", "The crystal's strongest bonds, judged by their lengths, formed layers before its relaxation, and now form a three-dimensional network."]}, "run_times": {"this_property": ["HSE06 single point with band energies (9 atoms, 24 k-points, bands at 1 k-point): 28 s on 16 vCPUs (AMD EPYC).", "r²SCAN+SOC single point with band energies (9 atoms, 36 k-points, with a search for the band edges over many further k-points): 9 s on 16 vCPUs (Intel Xeon).", "HSE06+SOC single point (9 atoms, 24 k-points): 52 s on 16 vCPUs (Intel Xeon).", "r²SCAN single point, 2 runs (9 atoms): 6 s (36 k-points) and 12 s (162 k-points) on 4 vCPUs (Intel Xeon).", "r²SCAN single point with band energies, 2 runs (9 atoms, 36 k-points): 8 s (bands at 22 k-points) and 20 s (bands at 68 k-points) on 4 vCPUs (Intel Xeon).", "Together these used 27 vCPU-minutes."]}}